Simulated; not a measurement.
{"formula": "BaAsO3", "space_group": "P1", "property": "band gap", "method": {"name": "HSE06, without phonons or spin–orbit coupling, but for the values that name the coupling", "program": "dft", "known_error": "In our tests on crystals other than halides to which it gave 4 to 6 eV, HSE06 missed 14 measured band gaps by 0.4 eV on average, nearly always too narrow, and 28 edges of absorption by as much, either way."}, "notes": ["HSE06's band edges were sought on its k-mesh, at points where the ground state's bands lie at or near their edges, and where its own levels pointed to a narrower gap. So a place that symmetry doesn't fix is usually taken from those bands, and is only rough.", "Coordinates of k are in the reciprocal axes of the conventional cell."], "caution": "The crystal's structure or ground state is in some doubt; see the notes after the results.", "values": {"band_gap_eV": 4.93, "gap_type": "indirect", "valence_top_at": "near k = (0.23, 0.45, −0.04)", "conduction_bottom_at": "zone-boundary point k = (0, 0, 0.5)", "least_direct_gap_eV": 5.13, "least_direct_gap_at": "zone-boundary point k = (0, 0.5, 0)", "band_gap_with_spin_orbit_eV": 4.92}, "structure": {"cell": {"a": 5, "b": 5.598, "c": 7.344, "alpha": 107.99, "beta": 108.16, "gamma": 89.46}, "sites": [["Ba", "1a", 0, 0, 0], ["Ba", "1a", 0.2046, 0.6677, 0.465], ["As", "1a", 0.5173, 0.4903, -0.0176], ["As", "1a", 0.6367, 0.1814, 0.5643], ["O", "1a", 0.2998, 0.0994, 0.3915], ["O", "1a", 0.3439, 0.6889, 0.8653], ["O", "1a", 0.3907, 0.4021, 0.1387], ["O", "1a", 0.5147, 0.2047, 0.7962], ["O", "1a", 0.7669, 0.8968, 0.5734], ["O", "1a", 0.8583, 0.6039, 0.0954]], "relaxed_in": "r²SCAN", "starting_structure": "a calculated one from the Open Quantum Materials Database"}, "ground_state": {"method": "r²SCAN", "program": "dft", "energy_above_hull_meV_per_atom": 81, "band_gap_eV": 4.04, "magnetic_order": "none"}, "notes_on_the_results": {"notes": ["The gap with spin–orbit coupling is HSE06's, less the 0.01 eV that the coupling takes from the gap in r²SCAN on this structure.", "The remaining notes are on the crystal's structure and ground state.", "The crystal's relaxation moved far from the starting structure."]}, "run_times": {"this_property": ["HSE06 single point with band energies (10 atoms, 36 k-points, bands at 8 k-points): 17 s on 16 vCPUs (AMD EPYC).", "r²SCAN+SOC single point with band energies (10 atoms, 48 k-points, with a search for the band edges over many further k-points): 42 s on 16 vCPUs (AMD EPYC).", "Together these used 16 vCPU-minutes.", "Of these, the runs added for a study of the band edges with spin–orbit coupling (methods run: r²SCAN+SOC) used 11 vCPU-minutes.", "A calculation may also rest on runs that weren't added for it."]}}